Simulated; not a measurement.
{"formula": "Ba2ZnBi2", "space_group": "Ibam", "property": "point defect", "of": {"defect": "O on Bi's site"}, "method": {"name": "HSE06 supercell at one k-point, with the atoms held where r²SCAN+rVV10 left them after a search in PBEsol, and corrected for its size", "program": "VASP 6.6.1, with our DFT code for the band gap and the permittivities, and pydefect 0.10.1 for the correction"}, "notes": ["Charges from +1 to −1 were calculated, in a supercell of 50 atoms whose images lie 13.4 Å apart. There, at one mean-value k-point, away from Γ, VASP relaxed twelve defect structures with PBEsol, and then, with r²SCAN+rVV10, the best at each charge that the defect held. A relaxation stops, often at its first step in the second functional, once it is predicted to gain under 4 meV more in the first or 8 meV in the second, and that gain is counted. One that runs out of steps may have up to 50 meV left. The size correction (after Kumagai and Oba) uses a static permittivity of 17 to 26 by axis.", "Only the nearest neighbours are listed, so longer bonds may be left out.", "The remaining notes are on the crystal's structure and ground state.", "Without spin–orbit coupling, the gap in r²SCAN+rVV10 of a compound of Pb, Bi or Po can be far wider than the real one, as it is in PbTe and Bi₂Te₃.", "With spin–orbit coupling a gap in r²SCAN+rVV10 is usually too narrow, so it needn't be nearer the real one than the gap without."], "caution": "Some of these results are doubtful; see the notes after them.", "structure": {"cell": {"a": 7.299, "b": 14.372, "c": 7.096}, "sites": [["Ba", "8j", 0.207, 0.3647, 0], ["Zn", "4a", 0, 0, 0.25], ["Bi", "8j", 0.2088, 0.1129, 0]], "relaxed_in": "r²SCAN+rVV10", "starting_structure": "a measured one from the Crystallography Open Database"}, "values": {"host_band_gap_eV": 0.55, "stable_charges": [1, -1], "further_charges_may_be_stable": true, "transition_levels": [{"charges": "+1/-1", "above_valence_band_eV": 0.26, "below_conduction_band_eV": 0.29}]}, "ground_state": {"method": "r²SCAN+rVV10", "program": "our DFT code", "energy_above_hull_meV_per_atom": 0, "magnetic_order": "none"}, "notes_on_the_results": {"notes": ["VASP then ran HSE06 on three of the defect's structures and on the perfect cell, with the atoms held. Those are the states that were stable in r²SCAN or might become so, and the hybrid hasn't tested any other charge. The valence-band top is the perfect cell's highest level, moved by r²SCAN's step from its k-point to the true top, and the gap of 0.6 eV is HSE06's by our DFT code. Spin–orbit coupling is left out, and may narrow that gap by up to about 1 eV.", "As the Fermi level rises through the gap, the defect's charge goes from +1 to −1. (+1/−1) lies 0.26 eV above the valence-band top and 0.29 eV below the conduction-band bottom. It takes more than one electron at once, but there the charge 0 lies 0.06 eV higher, so near that a negative U isn't shown.", "Counting from the valence-band top, the study from r²SCAN+rVV10's energies, in the same gap, has (+1/−1) at 0.22 eV.", "At a charge of +1, it has 3 Ba at 2.46 Å, where Bi had 2 Zn at 2.85 Å and 6 Ba at 3.62 to 3.68 Å (of which 3 Ba are now 4.50 to 5.00 Å away and 2 Zn are now 4.14 to 4.75 Å away), and lies 1.6 Å off the site. At a charge of −1, it has 3 Ba at 2.43 Å, where Bi had 2 Zn at 2.85 Å and 6 Ba at 3.62 to 3.68 Å (of which 3 Ba are now 4.52 to 5.24 Å away and 2 Zn are now 3.89 to 4.36 Å away), and lies 1.9 Å off the site.", "The remaining notes are on the crystal's structure and ground state.", "Spin–orbit coupling takes the ground state's density of states at the Fermi level from 0.00 to 0.07 per eV per atom."], "on_the_method": {"known_error": "Twenty donors' levels were 0.13 eV from measured ones on average, but the eight deeper than 0.1 eV were 0.3 off and the worst 1.2."}}, "run_times": {"this_property": ["Our DFT code, r²SCAN single point, 2 runs (10 atoms): 9 s (32 k-points) and 12 s (120 k-points) on 4 vCPUs (AMD EPYC).", "Our DFT code, r²SCAN single point with band energies (10 atoms, 72 k-points, bands at 80 k-points): 10 s on 16 vCPUs (AMD EPYC).", "Our DFT code, r²SCAN single point with band energies (10 atoms, 72 k-points, bands at 22 k-points): 17 s on 4 vCPUs (AMD EPYC).", "Our DFT code, HSE06 single point with band energies (10 atoms, 48 k-points, bands at 2 k-points): 96 s on 16 vCPUs (Intel Xeon).", "Our DFT code, r²SCAN single point with band energies (10 atoms, 48 k-points, bands at 4 k-points): 13 s on 4 vCPUs (Intel Xeon Platinum 8488C).", "Our DFT code, r²SCAN DFPT Γ-point phonons, permittivity and Born charges with their ground state (10 atoms, 120 k-points, 7×7×7 k-mesh for the density and further k-points of its own for the field's response): 11 s on one H100 GPU.", "pydefect, finite-size charge corrections, 12 runs: 2 to 3 s each on 4 vCPUs, summing to 29 s.", "Its runs, timed or not, include those on the perfect crystal, and the semilocal search for the defect's structures."]}}